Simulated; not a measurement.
{"formula": "CaLa3Ir8", "space_group": "R3m", "property": "plasma frequency and Fermi velocity", "method": {"name": "r²SCAN", "program": "The DFT code and BoltzTraP2 26.3.1", "known_error": "In our tests on 28 metals, its plasma frequencies missed the measured ones by 13% in the median and were mostly too high, most of all in the magnets Fe and FeSn, at 1.7 and 2.6 times the measured."}, "notes": ["BoltzTraP2 interpolated the bands from 663 irreducible k-points. The sums over the Fermi surface are at 300 K, without spin–orbit coupling. The plasma frequency is Drude's, unscreened. All electrons are taken to have one mean free path λ, which isn't calculated. Correlations that make electrons heavier are left out."], "structure": {"cell": {"a": 5.418, "c": 26.581}, "sites": [["Ca", "3a", 0, 0, 0], ["La", "3a", 0, 0, 0.1236], ["La", "3a", 0, 0, 0.5009], ["La", "3a", 0, 0, 0.6273], ["Ir", "3a", 0, 0, 0.3131], ["Ir", "3a", 0, 0, 0.8129], ["Ir", "9b", 0.1665, 0.8335, 0.3956], ["Ir", "9b", 0.1663, 0.8337, 0.8969]], "relaxed_in": "r²SCAN", "starting_structure": "a calculated one from the Alexandria database"}, "values": {"plasma_frequency_eV": 2.61, "rms_fermi_velocity_1e5_m_per_s": 2.49, "resistivity_times_mean_free_path_1e-16_ohm_m2": 19.5, "lowest_plasma_frequency_eV": 2.44, "highest_plasma_frequency_eV": 2.7, "resistivity_times_mean_free_path_along_best_axis_1e-16_ohm_m2": 18.3, "resistivity_times_mean_free_path_along_worst_axis_1e-16_ohm_m2": 22.5}, "ground_state": {"method": "r²SCAN", "program": "dft", "energy_above_hull_meV_per_atom": 5, "magnetic_order": "none"}, "notes_on_the_results": {"notes": ["The plasma frequency is 2.70 eV in the ab plane and 2.44 along c, with a root mean square of 2.61. On their own k-mesh, these sums have 0.79 states per eV and atom at the Fermi level.", "The resistivity times λ is 18.3 × 10⁻¹⁶ Ω m² in the ab plane and 22.5 along c, with a harmonic mean of 19.5."]}, "run_times": {"this_property": ["r²SCAN single point with band energies, 7 runs (12 atoms, 242 k-points): from 14 s (bands at 48 k-points) to 75 s (bands at 663 k-points) on 16 vCPUs (AMD EPYC), summing to 4.6 min.", "BoltzTraP2, band interpolation and Boltzmann transport, 4 runs (12 atoms, 7 bands): from 3 s (48 irreducible k-points) to 5 s (290 irreducible k-points) on 4 vCPUs (AMD EPYC), summing to 15 s.", "Together these used 75 vCPU-minutes."]}}